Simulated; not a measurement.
{"material": "amorphous SiO₂/largely crystalline HfO₂ with an oxide layer of 75% Sr and 25% In", "family": "dipole layers between amorphous silica and largely crystalline hafnia", "design": {"dopant": "Sr", "codopant": "In", "share": 25}, "added_cations_1e14_per_cm2": {"In": 1.81, "Sr": 5.44}, "method": "Learned potentials made this structure. NEP89 quenched the two films, and PET-MAD relaxed them, and then, with every mass set to 25 u, melted the middle of the stack at 5000 K, held it at 3200 K for 4.5 ps, cooled it to 1400 K in 9 ps and then to 100 K, and relaxed it. r²SCAN at 500 eV (PAW, Γ point, dipole correction) then relaxed it for up to 12 steps, towards 0.12 eV/Å. Atoms tagged 0 stayed where the potentials put them, and those tagged 2 moved as one body. The undoped stacks' and crystalline oxides' values were calculated beforehand in the DFT code, with the same PAW files. A threshold shift is the vacuum step of a blank, which is the same stack with a layer of HfO₂, less this stack's.", "check_against_measurements": "This method missed its check: for six elements, differences between mean shifts were 0.32 V off, where 0.25 was allowed and predicting no change gives 0.44. That supports a large change's direction, and not its size. The other quantities are unchecked. No measured shift was compared for In. Measured with Sr alone, in other stacks: the most negative of five caps of unknown dose (Kirsch et al., Applied Physics Letters, 2008), whose shifts were 0.25 to 0.6 V in size (Sivasubramani et al., VLSI Symposium 2007).", "limits": "There is no silicon channel, gate metal or fixed charge, and the layer was put at the interface by hand. The potentials have no explicit long-range electrostatics. PET-MAD's energies favour large dipoles more than r²SCAN's do, so it probably exaggerates differences between layers. The slab's free faces can set its gap. The melt's height is fixed by an assumed volume for each oxide, which the added thickness mostly repeats.", "note": "This is one small glass. Its step scatters from glass to glass by 0.6 to 1.2 V, depending on the layer, so only the mean of many is a prediction. A state's shares are as the DFT code divides it among the atoms, and another division would give other shares.", "zero_of_the_shifts": "The blank only adds HfO₂ to HfO₂, which should shift nothing, yet its vacuum step lies 0.26 ± 0.05 V from that of the stack with no layer, for an unknown cause. So the zero of these shifts is unsure by about that much, and those from the blank were mostly more negative than the measured ones.", "threshold_shift_of_all_cells_V": {"mean": -1.067, "standard_error": 0.08, "cells": 127, "mean_from_the_stack_with_no_layer": -0.805}, "r2SCAN": {"vacuum_step_hafnia_less_silica_eV": 0.728, "slab_gap_eV": 2.944, "highest_filled_state_shares": {"O": 0.95, "Si": 0.0, "Hf": 0.05, "Sr": 0.0, "In": 0.0}, "lowest_empty_state_shares": {"O": 0.57, "Si": 0.07, "Hf": 0.02, "Sr": 0.19, "In": 0.15}, "threshold_shift_V": -2.372, "largest_force_left_eV_per_angstrom": 0.104, "dopants": {"In": {"effective_coordination_number": 4.38, "oxygen_bond_angstrom": 2.106, "share_of_its_oxygens_on_Si": 0.43, "share_of_its_oxygens_on_Hf": 0.43}, "Sr": {"effective_coordination_number": 4.56, "oxygen_bond_angstrom": 2.447, "share_of_its_oxygens_on_Si": 0.39, "share_of_its_oxygens_on_Hf": 0.57}}, "Si_O_Si_bridges": 45, "oxygens_on_one_Si": 6, "O_O_bonds": 0}, "structure_from_the_learned_potentials": {"cell_angstrom": [10.5, 10.5, 29.0], "elements": "O O O O O O Si Si Si O O O Si O Si Si Si Si O O O O O Si O O O Si O O Si O O O Si O O O Si O O Si O O O O O Si Si O Si O O O O O Si O O Si O Si O Si Si Si O O Si O O O O Hf Hf O Hf Hf O O Hf O O O Hf O O O O O O O Hf O Hf O O O O O Hf Hf O O O Hf Hf Hf O Hf O Hf O O O Hf O Hf O O O O O Hf O O O O O Hf O O Hf O Hf O O O Hf O O Hf Hf O O Sr Sr O O O Sr In O Sr Sr In O O O O Sr", "tags": "11001100000011010001100001110101101101101100000100001011100001010101011112222112122221212122212121222122211211112112121221211112221211111111221211111111111111111", "positions_angstrom": [[1.003, 5.697, 12.119], [3.211, 5.468, 10.651], [2.245, 6.961, 6.092], [9.739, 0.756, 5.305], [1.007, 1.139, 11.212], [7.536, 10.178, 9.674], [4.377, 3.445, 6.873], [8.325, 4.834, 6.653], [2.793, 5.748, 7.02], [3.972, 4.904, 6.241], [1.731, 2.239, 8.943], [9.006, 8.667, 5.633], [6.723, 1.792, 13.004], [3.55, 9.808, 12.706], [6.05, 4.673, 8.881], [8.369, 0.706, 10.605], [5.438, 9.182, 6.709], [8.047, 7.608, 6.43], [8.058, 1.578, 7.076], [6.757, 3.459, 12.968], [3.864, 8.015, 10.524], [2.16, 9.079, 7.842], [0.265, 2.458, 6.882], [9.608, 6.411, 8.664], [4.755, 3.789, 8.433], [6.89, 4.167, 10.247], [5.66, 8.328, 12.357], [0.354, 10.097, 11.491], [3.973, 8.956, 6.034], [8.827, 4.716, 12.133], [6.451, 1.424, 6.953], [7.25, 1.497, 11.462], [3.696, 6.451, 12.989], [10.213, 9.863, 7.512], [10.22, 5.045, 11.328], [0.313, 3.68, 10.652], [1.187, 9.284, 5.435], [5.534, 6.117, 9.455], [2.655, 5.386, 12.173], [9.506, 5.06, 7.766], [9.617, 6.063, 10.221], [5.34, 6.897, 13.088], [5.422, 9.258, 8.352], [1.712, 4.614, 7.492], [3.032, 2.526, 6.759], [6.487, 8.022, 6.303], [5.645, 2.652, 6.241], [4.007, 6.58, 9.771], [9.346, 2.083, 6.216], [3.34, 6.514, 8.332], [2.411, 8.58, 6.306], [6.914, 4.845, 7.5], [9.249, 10.319, 11.614], [8.411, 7.38, 8.039], [0.642, 9.387, 10.04], [9.443, 1.637, 9.743], [0.457, 2.184, 10.065], [0.404, 7.352, 8.435], [8.251, 6.157, 5.716], [1.647, 2.975, 7.514], [6.047, 0.08, 6.15], [4.454, 9.126, 11.583], [5.942, 1.275, 8.486], [7.203, 4.559, 11.836], [10.173, 9.781, 5.891], [5.969, 10.393, 9.332], [8.738, 3.546, 5.732], [5.009, 10.382, 10.648], [0.667, 8.96, 8.456], [7.658, 1.135, 14.099], [0.783, 9.508, 12.898], [5.164, 1.526, 13.385], [5.748, 3.91, 19.846], [2.264, 4.243, 22.163], [9.261, 4.237, 22.169], [0.512, 0.101, 21.871], [0.518, 6.826, 23.264], [7.564, 7.851, 19.508], [7.572, 9.102, 17.841], [7.516, 5.352, 21.884], [9.36, 10.397, 18.105], [7.516, 0.103, 21.878], [5.767, 5.682, 23.695], [0.497, 2.823, 21.68], [4.014, 1.573, 23.264], [9.578, 10.318, 15.952], [2.262, 0.433, 23.681], [2.258, 1.35, 19.797], [5.761, 2.871, 23.648], [2.262, 9.203, 20.026], [2.273, 8.126, 23.627], [4.032, 8.075, 21.676], [0.509, 1.574, 23.263], [9.276, 6.697, 19.962], [4.022, 6.828, 23.263], [2.43, 5.273, 16.176], [9.268, 8.124, 23.641], [5.922, 4.267, 16.436], [2.268, 5.686, 23.687], [2.256, 2.873, 23.63], [5.768, 9.488, 22.159], [0.554, 7.797, 19.58], [9.264, 0.428, 23.689], [4.017, 0.103, 21.869], [5.772, 8.124, 23.639], [7.535, 2.432, 19.549], [5.725, 10.399, 18.148], [5.767, 4.237, 22.172], [7.504, 1.114, 17.815], [3.951, 2.479, 19.495], [2.336, 6.699, 19.712], [5.989, 5.133, 18.202], [5.759, 0.428, 23.687], [9.318, 1.393, 19.593], [0.538, 9.123, 18.074], [7.512, 1.574, 23.271], [0.448, 3.861, 18.018], [9.263, 9.487, 22.162], [5.904, 6.68, 19.795], [9.271, 5.681, 23.693], [4.022, 2.824, 21.682], [4.024, 8.946, 18.064], [4.02, 5.35, 21.879], [2.289, 10.318, 18.3], [3.506, 3.563, 17.903], [5.759, 1.392, 19.626], [7.849, 3.792, 18.114], [9.255, 2.871, 23.647], [7.51, 2.821, 21.686], [2.266, 9.492, 22.156], [9.237, 9.24, 19.931], [0.514, 5.349, 21.878], [4.146, 7.675, 19.606], [0.464, 6.372, 18.069], [0.57, 2.516, 19.559], [9.343, 3.926, 20.119], [0.693, 1.167, 17.82], [5.503, 10.203, 16.005], [2.283, 5.214, 18.228], [7.672, 6.324, 17.988], [0.512, 8.074, 21.678], [7.52, 6.828, 23.27], [9.349, 5.232, 18.581], [7.522, 8.072, 21.681], [5.835, 9.225, 19.93], [4.354, 4.519, 14.817], [3.529, 7.558, 16.046], [2.415, 9.72, 16.009], [2.212, 3.95, 20.041], [6.288, 5.827, 12.292], [7.611, 2.678, 15.988], [0.803, 10.327, 14.825], [5.57, 6.987, 14.655], [1.755, 2.831, 16.242], [7.497, 9.316, 15.158], [3.968, 0.193, 14.733], [2.908, 3.975, 12.849], [4.189, 6.212, 18.024], [3.948, 1.004, 17.918], [2.254, 1.381, 14.368], [3.257, 1.79, 11.975]]}, "structure_after_r2SCAN": {"cell_angstrom": [10.5, 10.5, 29.0], "elements": "O O O O O O Si Si Si O O O Si O Si Si Si Si O O O O O Si O O O Si O O Si O O O Si O O O Si O O Si O O O O O Si Si O Si O O O O O Si O O Si O Si O Si Si Si O O Si O O O O Hf Hf O Hf Hf O O Hf O O O Hf O O O O O O O Hf O Hf O O O O O Hf Hf O O O Hf Hf Hf O Hf O Hf O O O Hf O Hf O O O O O Hf O O O O O Hf O O Hf O Hf O O O Hf O O Hf Hf O O Sr Sr O O O Sr In O Sr Sr In O O O O Sr", "tags": "11001100000011010001100001110101101101101100000100001011100001010101011112222112122221212122212121222122211211112112121221211112221211111111221211111111111111111", "positions_angstrom": [[1.11, 5.619, 12.159], [3.228, 5.418, 10.623], [2.245, 6.961, 6.092], [9.739, 0.756, 5.305], [1.022, 1.133, 11.228], [7.626, 10.123, 9.499], [4.377, 3.445, 6.873], [8.325, 4.834, 6.653], [2.793, 5.748, 7.02], [3.972, 4.904, 6.241], [1.731, 2.239, 8.943], [9.006, 8.667, 5.633], [6.895, 1.683, 12.822], [3.763, 9.653, 12.729], [6.05, 4.673, 8.881], [8.449, 0.63, 10.469], [5.438, 9.182, 6.709], [8.047, 7.608, 6.43], [8.058, 1.578, 7.076], [6.957, 3.341, 12.822], [3.862, 7.989, 10.486], [2.16, 9.079, 7.842], [0.265, 2.458, 6.882], [9.608, 6.411, 8.664], [4.755, 3.789, 8.433], [6.995, 4.114, 10.135], [5.828, 8.161, 12.152], [0.403, 10.069, 11.452], [3.973, 8.956, 6.034], [8.943, 4.691, 12.09], [6.451, 1.424, 6.953], [7.282, 1.432, 11.234], [3.875, 6.334, 12.934], [10.213, 9.863, 7.512], [10.337, 5.036, 11.312], [0.371, 3.67, 10.614], [1.187, 9.284, 5.435], [5.539, 6.099, 9.46], [2.775, 5.286, 12.183], [9.506, 5.06, 7.766], [9.711, 6.064, 10.217], [5.523, 6.768, 12.958], [5.422, 9.258, 8.352], [1.712, 4.614, 7.492], [3.032, 2.526, 6.759], [6.487, 8.022, 6.303], [5.645, 2.652, 6.241], [4.006, 6.55, 9.77], [9.346, 2.083, 6.216], [3.34, 6.514, 8.332], [2.411, 8.58, 6.306], [6.914, 4.845, 7.5], [9.29, 10.235, 11.501], [8.411, 7.38, 8.039], [0.71, 9.411, 9.995], [9.52, 1.601, 9.666], [0.497, 2.167, 10.069], [0.404, 7.352, 8.435], [8.251, 6.157, 5.716], [1.647, 2.975, 7.514], [6.047, 0.08, 6.15], [4.581, 9.016, 11.54], [5.942, 1.275, 8.486], [7.349, 4.461, 11.723], [10.173, 9.781, 5.891], [6.036, 10.377, 9.308], [8.738, 3.546, 5.732], [5.128, 10.308, 10.647], [0.667, 8.96, 8.456], [7.924, 0.962, 13.762], [0.9, 9.386, 12.767], [5.354, 1.496, 13.278], [6.31, 3.641, 19.376], [2.876, 3.957, 21.733], [9.873, 3.951, 21.739], [1.124, -0.185, 21.441], [1.129, 6.54, 22.834], [8.166, 7.597, 19.093], [8.149, 8.87, 17.438], [8.127, 5.066, 21.454], [9.907, 10.172, 17.755], [8.127, -0.183, 21.448], [6.378, 5.396, 23.265], [1.108, 2.537, 21.25], [4.625, 1.287, 22.834], [9.973, 10.241, 15.617], [2.874, 0.147, 23.251], [2.845, 1.105, 19.38], [6.373, 2.585, 23.219], [2.837, 8.935, 19.599], [2.884, 7.84, 23.197], [4.643, 7.789, 21.246], [1.12, 1.288, 22.833], [9.872, 6.444, 19.571], [4.634, 6.542, 22.834], [2.858, 5.102, 15.782], [9.88, 7.838, 23.211], [6.562, 4.05, 16.012], [2.88, 5.4, 23.257], [2.868, 2.587, 23.2], [6.379, 9.202, 21.73], [1.147, 7.56, 19.159], [9.876, 0.142, 23.259], [4.629, -0.183, 21.439], [6.384, 7.838, 23.209], [8.091, 2.182, 19.161], [6.304, 10.138, 17.794], [6.379, 3.951, 21.742], [8.063, 0.881, 17.474], [4.518, 2.246, 19.016], [2.93, 6.442, 19.296], [6.637, 4.91, 17.784], [6.371, 0.142, 23.257], [9.899, 1.144, 19.208], [1.097, 8.9, 17.646], [8.123, 1.288, 22.841], [0.98, 3.645, 17.636], [9.875, 9.201, 21.732], [6.522, 6.402, 19.351], [9.882, 5.395, 23.263], [4.633, 2.538, 21.253], [4.602, 8.684, 17.675], [4.631, 5.064, 21.449], [2.858, 10.1, 17.922], [3.965, 3.244, 17.344], [6.31, 1.128, 19.248], [8.426, 3.57, 17.739], [9.867, 2.585, 23.217], [8.121, 2.535, 21.256], [2.877, 9.206, 21.726], [9.833, 8.973, 19.515], [1.126, 5.063, 21.448], [4.748, 7.39, 19.19], [1.054, 6.146, 17.66], [1.142, 2.261, 19.142], [9.945, 3.658, 19.7], [1.258, 0.954, 17.392], [6.086, 10.01, 15.666], [2.857, 4.954, 17.844], [8.304, 6.112, 17.54], [1.123, 7.788, 21.248], [8.132, 6.542, 22.841], [9.938, 5.004, 18.198], [8.133, 7.786, 21.251], [6.438, 8.934, 19.522], [4.812, 4.156, 14.635], [3.888, 7.309, 15.735], [2.919, 9.504, 15.742], [2.838, 3.684, 19.589], [6.386, 5.679, 12.123], [8.182, 2.395, 15.663], [1.269, 10.128, 14.694], [5.92, 6.845, 14.476], [1.988, 2.84, 15.703], [8.008, 9.068, 14.827], [4.407, 0.108, 14.685], [3.031, 3.84, 12.769], [4.769, 5.901, 17.611], [4.542, 0.743, 17.494], [2.603, 1.19, 14.164], [3.381, 1.611, 11.917]]}, "run_times": ["melt and quench of 2 cells with the learned potential PET-MAD, 64 runs (161 atoms): 3,834 to 8,552 s each on 4 vCPUs (AMD EPYC).", "r²SCAN relaxation, 128 runs (161 atoms): 103 to 1,333 s each on 16 vCPUs (AMD EPYC, Intel Xeon).", "HSE06 single point, 4 runs (161 atoms): 414 to 574 s each on 16 vCPUs (AMD EPYC)."]}